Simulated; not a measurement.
{"formula": "Tl2TeI6", "space_group": "P2_1/c", "property": "relaxed structure and ground state", "method": {"name": "rVV10", "program": "VASP 6.6.1", "in_general": "The crystal is relaxed with density functional theory in VASP, a plane-wave PAW code, using rVV10, a nonlocal van der Waals functional, with spin. DFT starts from a learned potential's guess (PET-MAD or PET-OMat) where that lies near the starting structure, and from the starting structure too where the guess goes far. A few collinear magnetic orders are tried wherever a moment survives, and the relaxation keeps the starting symmetry unless such an order lowers it. All this is at 0 K, for perfectly ordered crystals, without zero-point energy, spin–orbit coupling or a Hubbard U. VASP gives the energies, forces and stresses, and our own optimiser moves the atoms and the cell, with the stress corrected for the finite cutoff.", "caveats": ["Spin–orbit coupling, which is left out, may narrow this gap. In our tests on 202 insulators with thallium, pooled over methods from PBE and r²SCAN to hybrids and G₀W₀, it took 0.15 eV off the gap in the median, and up to 1.0."]}, "values": {"volume_Å3_per_atom": 41.05, "density_g_per_cm3": 5.83, "formation_energy_eV_per_atom": -0.372, "band_gap_eV": 1.27, "least_direct_gap_eV": 1.38, "magnetic_order": "none"}, "structure": {"cell": {"a": 7.789, "b": 8.315, "c": 13.716, "beta": 123.72}, "sites": [["Tl", "4e", 0.2896, 0.0923, 0.7555], ["Te", "2a", 0, 0, 0], ["I", "4e", 0.1638, 0.0021, 0.2575], ["I", "4e", 0.2306, 0.6891, 0.0385], ["I", "4e", 0.3632, 0.1987, 0.0449]], "relaxed_in": "rVV10", "starting_structure": "a measured one from the Crystallography Open Database", "before_relaxation": {"space_group": "P2_1/c", "cell": {"a": 7.765, "b": 8.174, "c": 13.756, "beta": 124.2}, "sites": [["Tl", "4e", 0.2902, 0.0815, 0.7551], ["Te", "2a", 0, 0, 0], ["I", "4e", 0.1817, 0.0024, 0.2526], ["I", "4e", 0.2366, 0.7084, 0.025], ["I", "4e", 0.3555, 0.1926, 0.0439]]}}, "measured": ["Measured at an unlisted temperature: a = 7.765 Å, b = 8.174 Å, c = 13.756 Å and β = 124.20° (Journal of Alloys and Compounds 367, 115, 2004; COD 1533514). The relaxed volume is 2.3% larger. In the measured cell, the relaxed fractional coordinates put every atom within 0.27 Å of its measured place."], "notes_on_the_results": {"notes": ["Relaxed Tl₂TeI₆: space group P2_1/c, 18 atoms in the primitive cell, 41.05 Å³ per atom, 5.83 g/cm³", "Neighbours: Tl has 8 I at 3.52 to 3.90 Å [1 more I at 4.43 Å]. Te has 6 I (4 at 3.02 and 2 at 3.03 Å) [TeI₆ octahedron]. I1 has 1 Te at 3.02 Å and 2 Tl at 3.52 Å. I2 has 1 Te at 3.02 Å and 3 Tl (1 at 3.61, 1 at 3.68 and 1 at 3.90 Å). I3 has 1 Te at 3.03 Å and 3 Tl (1 at 3.53, 1 at 3.68 and 1 at 3.79 Å).", "DFT ends in this structure both from the starting structure and from a learned potential's guess.", "Formation energy: −0.372 eV per atom, from hcp Tl (space group P6_3/mmc), trigonal Te (space group P3_121) and solid I₂ (space group Cmce).", "Magnetism: no moments survive from a start with parallel spins.", "Band gap (rVV10): 1.27 eV, indirect, from a point near k = (0.06, 0.2, −0.25) to the zone-boundary point k = (0.5, 0, 0). The least direct gap is 1.38 eV, at a point near k = (0.42, 0, −0.82). Spin–orbit coupling, which is left out, may narrow this gap. In our tests on 202 insulators with thallium, pooled over methods from PBE and r²SCAN to hybrids and G₀W₀, it took 0.15 eV off the gap in the median, and up to 1.0. Here k is in the reciprocal axes of the conventional cell."]}, "run_times": {"this_calculation": ["VASP, rVV10 single point, 2 runs (18 atoms, 8 k-points, spin-polarised, light settings): 1.8 to 2.1 min each on 32 vCPUs (AMD EPYC).", "The learned potential PET-OMat, finite-difference Hessian to precondition DFT's relaxation, 3 runs (18 atoms): 7 to 9 s each on 4 vCPUs (AMD EPYC), summing to 24 s.", "VASP, rVV10 relaxation, 3 runs (18 atoms): from 6.2 min (8 k-points, 7 steps) to 10 min (4 k-points, 8 steps) on 32 vCPUs, summing to 24 min.", "VASP, rVV10 single point with band energies (18 atoms, 18 k-points, bands at 147 k-points): 5.8 min on 32 vCPUs (AMD EPYC).", "Together these used 18 vCPU-hours."]}}